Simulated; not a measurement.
{"formula": "Zr3NbFe8", "space_group": "R3m", "property": "Bader charges", "method": {"name": "r²SCAN, with Bader's analysis of the density", "program": "our DFT code", "known_error": "In our tests on over 100 crystals, our DFT code's and VASP's mean charges of an element differed by 0.01 e in the median, and by about 0.3 e at most, in perchlorates, where our DFT code's match a calculation with all the electrons."}, "notes": ["Sites are numbered by element in the order of the structure's list, and are given only where an element's atoms differ by 0.05 e or more.", "A Bader charge is not an oxidation state: in a salt it's usually smaller, and in an alloy it also counts how the atoms share the space.", "Our own script averages the atoms' charges, and gives any maximum of the density on a bond between two like atoms of a non-metal or metalloid to those atoms.", "Electrons between the atoms, as in an electride, count as an atom's unless the density has a maximum there.", "The remaining notes are on the crystal's structure and ground state.", "r²SCAN puts the magnetic metals Cr, Fe and Co too low in energy beside many of their compounds, so one that has been made can seem unstable, most of all where that element is among its competing phases.", "r²SCAN can give a metal moments that are too large, or that the real one lacks, and can choose the wrong order."], "values": {"mean_charges_e": {"Zr": 1.37, "Nb": 0.71, "Fe": -0.6}, "charges_of_unlike_sites_e": {"Zr1": 1.4, "Zr2": 1.34, "Zr3": 1.36, "Fe1": -0.54, "Fe2": -0.67, "Fe3": -0.62, "Fe4": -0.58}, "mean_basin_volumes_Å3": {"Zr": 14.2, "Nb": 16.3, "Fe": 14.5}}, "structure": {"cell": {"a": 4.984, "c": 24.422}, "sites": [["Zr", "3a", 0, 0, 0], ["Zr", "3a", 0, 0, 0.1259], ["Zr", "3a", 0, 0, 0.5022], ["Nb", "3a", 0, 0, 0.6263], ["Fe", "3a", 0, 0, 0.3134], ["Fe", "3a", 0, 0, 0.8136], ["Fe", "9b", 0.1669, 0.8331, 0.3961], ["Fe", "9b", 0.1666, 0.8334, 0.8977]], "relaxed_in": "r²SCAN", "starting_structure": "a calculated one from the Alexandria database"}, "ground_state": {"method": "r²SCAN", "program": "our DFT code", "energy_above_hull_meV_per_atom": 15, "magnetic_order": "ferrimagnetic"}, "run_times": {"this_property": ["Our DFT code, r²SCAN single point with Bader charges (12 atoms, 500 k-points, spin-polarised): 55 s on 16 vCPUs (AMD EPYC)."]}}